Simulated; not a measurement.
{"formula": "NaTl5Br6", "space_group": "C2/m", "property": "electric field gradients and quadrupole couplings", "method": {"name": "r²SCAN+rVV10", "program": "dft", "known_error": "In our tests on 74 crystals, 83 quadrupole couplings of various elements lay typically 10% from the measured ones, and within 25% four times in five, though small ones can be far off."}, "notes": ["The gradients are for atoms at rest. Vzz is the tensor's principal value of largest size. A coupling is the size of eQVzz/h, for the isotope's tabulated quadrupole moment Q (Stone, IAEA, INDC(NDS)-0833, 2021). A site's number counts its element's sites in the structure's order.", "Spin–orbit coupling is left out, which can move the gradients at and beside Tl. In our tests it moved some heavy elements' by next to nothing, and Bi's in Bi₂Se₃ by over half.", "We haven't compared a gradient at Tl1, Tl2 and Tl3 with measurement, so the known error doesn't cover it.", "The remaining notes are on the crystal's structure and ground state.", "Without spin–orbit coupling, the gap in r²SCAN+rVV10 of a halide of Tl or Pb is typically about 10% too narrow.", "With spin–orbit coupling a gap in r²SCAN+rVV10 is usually too narrow, so it needn't be nearer the real one than the gap without."], "caution": "Some of these results are doubtful; see the notes after them.", "structure": {"cell": {"a": 8.046, "b": 13.568, "c": 7.907, "beta": 108.93}, "sites": [["Na", "2a", 0, 0, 0], ["Tl", "2d", 0, 0.5, 0.5], ["Tl", "4g", 0, 0.3375, 0], ["Tl", "4h", 0, 0.176, 0.5], ["Br", "4i", 0.223, 0, 0.7452], ["Br", "8j", 0.2273, 0.154, 0.2284]], "relaxed_in": "r²SCAN+rVV10", "starting_structure": "a calculated one from the Alexandria database"}, "values": {"sites": {"Na": {"Vzz_1e21_V_per_m2": 0.34, "asymmetry": 0.13, "isotope": "23Na", "quadrupole_coupling_size_MHz": 0.86, "highest_NQR_line_MHz": 0.431}, "Tl1": {"Vzz_1e21_V_per_m2": -6.57, "asymmetry": 0.64}, "Tl2": {"Vzz_1e21_V_per_m2": 2.47, "asymmetry": 0.99}, "Tl3": {"Vzz_1e21_V_per_m2": -2.94, "asymmetry": 0.9}, "Br1": {"Vzz_1e21_V_per_m2": -2.09, "asymmetry": 0.48, "Vzz_axis": "along its bonds to Na and Tl", "isotope": "79Br", "quadrupole_coupling_size_MHz": 15.6, "highest_NQR_line_MHz": 8.11}, "Br2": {"Vzz_1e21_V_per_m2": -2.36, "asymmetry": 0.45, "Vzz_axis": "towards a neighbouring Na", "isotope": "79Br", "quadrupole_coupling_size_MHz": 17.6, "highest_NQR_line_MHz": 9.09}}}, "ground_state": {"method": "r²SCAN+rVV10", "program": "dft", "energy_above_hull_meV_per_atom": 35, "magnetic_order": "none"}, "notes_on_the_results": {"notes": ["By Löwdin's projections, Br1's p orbital along the axis of Vzz holds 1.85 electrons, and the two across it 1.78 each on average; Br2's p orbital along the axis of Vzz holds 1.85 electrons, and the two across it 1.78 each on average. These counts move charge from anions to cations, so they compare only between sites with like neighbours, and to about 0.03 electron. In our tests an imbalance of under 0.2 electron followed the gradient poorly.", "Where the asymmetry is near 1, Vzz's sign and axis say little."]}, "run_times": {"this_property": ["r²SCAN+rVV10 single point with electric field gradients (12 atoms, 96 k-points): 9 s on 16 vCPUs (Intel Xeon).", "r²SCAN+rVV10 single point (12 atoms, 96 k-points): 14 s on 16 vCPUs (Intel Xeon).", "Together these used 6.1 vCPU-minutes."]}}